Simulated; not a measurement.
{"formula": "V4O9", "space_group": "Pnma", "property": "orbital make-up of the electronic states", "method": {"name": "r²SCAN+U (U = 1 eV on V), with Löwdin's projections of the states", "program": "our DFT code", "known_error": "In our tests on eleven compounds of Cr to Ni, VASP's U, which acts on other orbitals than our DFT code's, gave the d states 1 to 9 points more of the valence edge, in one made the lowest empty state another band's, and moved the d states' centre up by up to 0.4 eV and the anion's p down by up to 0.6 in the five where those were compared, while another choice of orbitals often changes a share by 10 to 60% of itself."}, "notes": ["Our DFT code projects the states on free atoms' orbitals, made orthogonal by Löwdin's method, and our own script averages over energy, so counts and shares are approximate.", "A shell's centre is the mean energy of the middle 80% of its filled states, over all its element's atoms, and its marks are the means around their 10% and 90% points. Its count includes its share of the bonds, so a formally empty shell has one too.", "What a shell has below the lowest energy that is counted, as in the 2s bands of N, O and F, is left out, so its count can be short.", "Energies are from the Fermi level, and states are counted down to −12 eV. A shell may have gaps between its marks, so its centre is a mean and needn't be a level. Weight in a distant band can pull a mark far out, and the centre too.", "The U lowers the filled states of the shell that it acts on and raises the empty ones, so these figures depend on its size.", "Densities of states are of both spins, and are converged to about 5%, except beside narrow peaks and in dips. Those at the Fermi level are averaged over about 0.1 eV, so beside a steep edge they take in its tail.", "The rest of the states lies in shells that aren't named, such as most elements' outer s, or in no orbital, as between the atoms. Most metals' empty p shells aren't projected on, so their neighbours' counts and shares take in part of that weight.", "The remaining notes are on the crystal's structure and ground state.", "r²SCAN+U can choose the wrong magnetic order, or give one to a crystal that really has none.", "A U can give moments to a compound with one d electron that really has none, as it does the metal SrVO₃, and VO₂, whose ions really pair."], "caution": "The crystal's structure or ground state is in some doubt; see the notes after the results.", "structure": {"cell": {"a": 17.733, "b": 3.624, "c": 9.398}, "sites": [["V", "4c", 0.0067, 0.25, 0.2292], ["V", "4c", 0.1838, 0.25, 0.0447], ["V", "4c", 0.3334, 0.25, 0.2951], ["V", "4c", 0.4194, 0.25, 0.96], ["O", "4c", 0.0511, 0.25, 0.4501], ["O", "4c", 0.1073, 0.25, 0.1423], ["O", "4c", 0.1558, 0.25, 0.8425], ["O", "4c", 0.2609, 0.25, 0.1851], ["O", "4c", 0.2978, 0.25, 0.4875], ["O", "4c", 0.3338, 0.25, 0.9145], ["O", "4c", 0.4116, 0.25, 0.1564], ["O", "4c", 0.454, 0.25, 0.4089], ["O", "4c", 0.4761, 0.25, 0.7761]], "relaxed_in": "r²SCAN+U (U = 1 eV on V)", "starting_structure": "a measured one from the Crystallography Open Database"}, "values": {"filled_shells": {"V 3d": {"electrons_per_atom": 2.9, "centre_eV": -4.69, "lower_mark_eV": -6.6, "upper_mark_eV": -1.0}, "O 2p": {"electrons_per_atom": 4.8, "centre_eV": -4.43, "lower_mark_eV": -6.5, "upper_mark_eV": -2.6}}, "states_at_the_fermi_level_per_eV_per_atom": 0.099, "mean_states_per_eV_per_atom_in_ranges_from_the_fermi_level": {"−1.5 to 0 eV": 0.1, "−0.3 to 0 eV": 0.12, "0 to 0.3 eV": 0.14, "0 to 1.5 eV": 0.27}, "shares_at_the_fermi_level_percent": {"V 3d": 77, "O 2p": 21, "the rest": 2}, "states_at_the_fermi_level_per_eV_per_atom_of_its_element": {"V 3d": 0.25, "O 2p": 0.031}}, "ground_state": {"method": "r²SCAN+U", "program": "our DFT code", "energy_above_hull_meV_per_atom": 9, "magnetic_order": "ferromagnetic", "kind_of_order_is_decided_in_this_method": false}, "notes_on_the_results": {"notes": ["Within 1.5 eV of the Fermi level the density of states, per eV and atom and averaged over about 0.1 eV, is highest (0.68) at the upper end of that range. Unaveraged, it is under 0.002, as in a gap or a very light band, from about −2.13 to −1.13 eV.", "The remaining notes are on the crystal's structure and ground state.", "Started from a learned potential's guess instead, DFT relaxes the crystal into another form, with space group Pnma and 11.74 Å³ per atom, which is 3 meV per atom lower.", "The magnetic order is undecided, since the lowest states are too close to rank with confidence.", "The electrons with a U may settle in several states, and this is the lowest that a search found in this cell.", "The crystal comes out as a metal with its U, which suits insulators: a U favours moments, and an order of charges or orbitals that would open a gap can be missed."]}, "run_times": {"this_property": ["Our DFT code, r²SCAN+U single point with density of states (52 atoms, 120 k-points, 504-point k-mesh for the density of states, spin-polarised): 12 min on 16 vCPUs (Intel Xeon)."]}}